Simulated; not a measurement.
{"formula": "ZnInGaO4", "crystal": "ordered InGaZnO4", "space_group": "R3m", "property": "how much a point defect lowers the lattice thermal conductivity", "of": {"defect": "Ti on Zn's site", "site": "3a (0, 0, -0.0004)", "charge": 2, "unpaired_electrons": 0, "guest's_distance_from_that_site_in_r²SCAN_Å": 0.04, "masses_amu": {"Ti": 47.9, "Zn": 65.4}, "1e20_per_cm3_as_percent_of_the_atoms": 0.12}, "series": ["Defects on Zn's site in ordered InGaZnO4, at a charge of +2, as scatterers of heat", "Ti on Zn's site in ordered InGaZnO4, at each charge, as a scatterer of heat", "Ti on Zn's site in different crystals, at a charge of +2, as a scatterer of heat"], "method": {"programs": "VASP 6.6.1 for the forces, phono3py 4.13 for three-phonon scattering and the Boltzmann equation, FourPhonon 1.3 for four-phonon scattering, and our own scripts for the sum over the three lowest branches, isotope scattering (by Tamura's formula), relaxations, force constants and T-matrix", "steps": ["The defect's spin and starting structure were taken from a separate search of ours in VASP, among several structures. By that search's energies in r²SCAN, set against HSE06's band edges, this is its stable charge for Fermi levels from 0 to 2.91 eV above the valence-band top, in a gap of 3.03 eV.", "It was relaxed in r²SCAN in supercells of 63 and 175 sites, and from r²SCAN's structure in HSE06 and in PBEsol in 63, each at that method's own lattice constants, in a uniform background charge. Its distances and stretching constants are given for the large supercell in r²SCAN, and for the small one in the other two.", "In each of those, force constants were calculated for the guest and its first neighbours, and for any far-moved or spin-bearing atoms and their neighbours, by moves of ±0.02 Å, with symmetry used for equivalent atoms. In r²SCAN's small supercell that was done for the nearest 15 atoms, out to about the second neighbours, and every method takes the outer ones' part from there. HSE06 and PBEsol take the change from the small supercell to the large one from r²SCAN. Further out, to about 9 Å, the change in the force constants comes from the defect's strain and the pure crystal's third-order constants.", "Each phonon's rate of scattering is the T-matrix's, which holds to all orders for one defect in an endless crystal (after Mingo and others, 2010). It's averaged over the defect's orientations, multiplied by the concentration, and added to the phonon's other rates. A rate that is given for a frequency is a weighted mean over the phonons within about 12% of it, each scaled to it as the fourth power (or within about 20% and as the square, for the pure crystal's). So near a sharp resonance it can be far from the rate at that very frequency. Mass and bonds interfere, so their separate parts don't add up to the whole. A resonance here is a frequency at which one scattering channel's phase shift rises through an odd multiple of π/2, where that channel scatters as strongly as it can. It may be sharp or very broad, and is counted only if the shift goes on by at least 0.1π before it falls back. The shifts are found with the crystal's spectrum smoothed over about 0.2% of its highest frequency, so a resonance that needs a sharper feature of that spectrum, such as a flat band's edge, isn't counted. In 200 tests on coarser grids of frequencies and wavevectors, 96% gave the same result within 3%. In the others the lowest resonance moved by up to 60%, or was found on only one grid.", "The pure crystal was relaxed in each method, at 0 K and with no thermal expansion. HSE06's was relaxed in r²SCAN with the hybrid's change in the forces and stress added, as found in a supercell of 63 atoms.", "Its harmonic force constants come from moving each atom by ±0.02 Å, in r²SCAN in a supercell of 224 atoms. HSE06's and PBEsol's are those, plus the method's own difference from r²SCAN in 63 atoms. Each supercell has one k-point, away from Γ, and a cutoff of 420 eV. The dipoles' long-range part has VASP's Born charges in PBEsol, and the electronic permittivity in r²SCAN from our DFT code. It's multiplied by 1.07 in HSE06 and 0.89 in PBEsol, as fitted to their distant force constants.", "Its third- and fourth-order constants were fitted to the forces in small, randomly shaken supercells, in r²SCAN and in PBEsol. HSE06 has no fit of its own. It takes r²SCAN's, with the third order multiplied by 0.97, the ratio of the two methods' cubic forces in one shaken supercell.", "The conductivity is the lattice's alone, with three-phonon, four-phonon and natural isotope scattering, and is a mean over directions unless one is named. Relaxation times were summed over a mesh of 4,761 wavevectors, except in the three lowest branches, which our own script summed over 6,000 distinct ones that crowd towards Γ. There the three- and four-phonon rates are interpolated, with the three-phonon ones near Γ calculated on meshes two and four times as fine. For longer waves than were calculated, both are taken to fall as the square of the frequency. What the full solution of the Boltzmann equation adds to the relaxation times' result was taken from a mesh of 729 wavevectors, and the tunnelling between branches was added."], "known_error": "This method missed our pass mark against measurements at 300 K. For 11 impurities that give few free carriers, r²SCAN's added thermal resistivity is typically off by a factor of 1.6, either way, where the mark was 1.5. The worst three are off by 2.5 to 3, and the conductivity itself typically by 22%. Of 21 pairs of their samples that differ clearly, 15 are in the right order. A twelfth impurity gave no result. No oxide is in that check. It's much worse for dopants that give free carriers. For five in Si, 3C-SiC and GaN, the measured added resistivity is typically four times r²SCAN's, and can be far more, probably because the carriers' own scattering is left out. So these values aren't those of a crystal with that many free carriers. The change in the force constants is cut off beyond the nearest atoms, in every method alike. Against r²SCAN's own forces for a frozen sound wave, on ten dopants, that put the bonds' part of the scattering off by about 10% in the middle of the acoustic band, and by a typical factor of 1.5 (2.7 at worst) at the lowest frequencies tested, either way. Against published calculations of 12 defects, r²SCAN's added resistivity is within 40% for nine. For three shallow dopants it's about two to four times smaller than theirs, which we haven't explained."}, "results": {"r²SCAN": {"mean_conductivity_at_300_K_without_free_carriers_W_per_m_K": {"pure": 24.6, "1e17 per cm³": 24.6, "1e18 per cm³": 24.6, "1e19 per cm³": 24.2, "1e20 per cm³": 21.5, "1e21 per cm³": 14.1}, "defects_per_cm3_that_lower_it_by": {"a tenth": 7.3e+19, "half": "over 1e21"}, "with_1e20_defects_per_cm3": {"fall_at_300_K_percent": 13, "added_thermal_resistivity_at_300_K_m_K_per_kW": 5.9, "conductivity_at_300_K_with_part_of_the_scattering_W_per_m_K": {"the change of mass alone": 24.3, "the change of the bonds alone": 21.7}, "other_conductivities_W_per_m_K": {"across c, at 300 K": {"pure": 27.8, "with_defects": 24.1}, "along c, at 300 K": {"pure": 18.2, "with_defects": 16.4}, "at 200 K": {"pure": 43.5, "with_defects": 35.3}, "at 400 K": {"pure": 17.2, "with_defects": 15.6}, "at 600 K": {"pure": 10.6, "with_defects": 9.96}, "with boundaries that limit free paths to 20 nm, at 300 K": {"pure": 5.76, "with_defects": 5.09}, "with boundaries that limit free paths to 100 nm, at 300 K": {"pure": 10.4, "with_defects": 8.74}, "with boundaries that limit free paths to 1000 nm, at 300 K": {"pure": 17.0, "with_defects": 14.2}}, "below_which_half_of_the_heat_is_carried_by_relaxation_times_at_300_K": {"frequency_THz": {"pure": 1.7}, "free_path_nm": {"pure": 180}}, "mean_scattering_rates_of_phonons_at_300_K_per_ns": {"0.5 THz": {"by_the_defects": 0.011, "by_their_mass_alone": 0.00038, "by_their_bonds_alone": 0.011, "in_the_pure_crystal": 1.8}, "1 THz": {"by_the_defects": 0.27, "by_their_mass_alone": 0.0066, "by_their_bonds_alone": 0.26, "in_the_pure_crystal": 8.0}, "1.5 THz": {"by_the_defects": 2.3, "by_their_mass_alone": 0.039, "by_their_bonds_alone": 2.2, "in_the_pure_crystal": 21}, "2 THz": {"by_the_defects": 15, "by_their_mass_alone": 0.15, "by_their_bonds_alone": 15, "in_the_pure_crystal": 37}, "3 THz": {"by_the_defects": 49, "by_their_mass_alone": 1.8, "by_their_bonds_alone": 48, "in_the_pure_crystal": 130}, "4 THz": {"by_the_defects": 48, "by_their_mass_alone": 6.2, "by_their_bonds_alone": 44, "in_the_pure_crystal": 170}}}, "lowest_resonance": {"frequency_THz": 2.5}, "the_guest's_neighbours": [{"to": "3 O", "distance_Å": 1.86, "stretching_constant_eV_per_Å2": 14.3}, {"to": "1 O", "distance_Å": 1.86, "stretching_constant_eV_per_Å2": 12.8}, {"to": "1 O", "distance_Å": 2.33, "stretching_constant_eV_per_Å2": -1.1}], "Zn's_neighbours_in_the_pure_crystal": [{"to": "1 O", "distance_Å": 1.97, "stretching_constant_eV_per_Å2": 5.5}, {"to": "3 O", "distance_Å": 2.0, "stretching_constant_eV_per_Å2": 4.9}, {"to": "1 O", "distance_Å": 2.52, "stretching_constant_eV_per_Å2": -0.7}], "principal_stiffnesses_against_moving_that_atom_alone_eV_per_Å2": {"Ti": [26.4, 32.0, 32.0], "Zn in the pure crystal": [10.4, 10.4, 11.0]}}, "HSE06": {"mean_conductivity_at_300_K_without_free_carriers_W_per_m_K": {"pure": 25.5, "1e17 per cm³": 25.5, "1e18 per cm³": 25.4, "1e19 per cm³": 25.0, "1e20 per cm³": 21.9, "1e21 per cm³": 14.2}, "defects_per_cm3_that_lower_it_by": {"a tenth": 6.2e+19, "half": "over 1e21"}, "with_1e20_defects_per_cm3": {"fall_at_300_K_percent": 14, "added_thermal_resistivity_at_300_K_m_K_per_kW": 6.5, "conductivity_at_300_K_with_part_of_the_scattering_W_per_m_K": {"the change of mass alone": 25.1, "the change of the bonds alone": 22.0}, "other_conductivities_W_per_m_K": {"across c, at 300 K": {"pure": 28.7, "with_defects": 24.4}, "along c, at 300 K": {"pure": 19.1, "with_defects": 16.8}, "at 200 K": {"pure": 44.8, "with_defects": 35.5}, "at 400 K": {"pure": 17.8, "with_defects": 15.8}, "at 600 K": {"pure": 11.0, "with_defects": 10.2}, "with boundaries that limit free paths to 20 nm, at 300 K": {"pure": 5.88, "with_defects": 5.15}, "with boundaries that limit free paths to 100 nm, at 300 K": {"pure": 10.7, "with_defects": 8.82}, "with boundaries that limit free paths to 1000 nm, at 300 K": {"pure": 17.4, "with_defects": 14.3}}, "below_which_half_of_the_heat_is_carried_by_relaxation_times_at_300_K": {"frequency_THz": {"pure": 1.7}, "free_path_nm": {"pure": 180}}, "mean_scattering_rates_of_phonons_at_300_K_per_ns": {"0.5 THz": {"by_the_defects": 0.013, "by_their_mass_alone": 0.00036, "by_their_bonds_alone": 0.013, "in_the_pure_crystal": 1.7}, "1 THz": {"by_the_defects": 0.31, "by_their_mass_alone": 0.0061, "by_their_bonds_alone": 0.3, "in_the_pure_crystal": 8.2}, "1.5 THz": {"by_the_defects": 2.6, "by_their_mass_alone": 0.035, "by_their_bonds_alone": 2.5, "in_the_pure_crystal": 20}, "2 THz": {"by_the_defects": 19, "by_their_mass_alone": 0.12, "by_their_bonds_alone": 19, "in_the_pure_crystal": 35}, "3 THz": {"by_the_defects": 59, "by_their_mass_alone": 1.4, "by_their_bonds_alone": 58, "in_the_pure_crystal": 120}, "4 THz": {"by_the_defects": 50, "by_their_mass_alone": 6.0, "by_their_bonds_alone": 47, "in_the_pure_crystal": 170}}}, "lowest_resonance": {"frequency_THz": 2.5}, "the_guest's_neighbours": [{"to": "3 O", "distance_Å": 1.85, "stretching_constant_eV_per_Å2": 14.2}, {"to": "1 O", "distance_Å": 1.86, "stretching_constant_eV_per_Å2": 11.3}, {"to": "1 O", "distance_Å": 2.34, "stretching_constant_eV_per_Å2": -1.7}], "Zn's_neighbours_in_the_pure_crystal": [{"to": "1 O", "distance_Å": 1.98, "stretching_constant_eV_per_Å2": 5.2}, {"to": "3 O", "distance_Å": 2.0, "stretching_constant_eV_per_Å2": 4.9}, {"to": "1 O", "distance_Å": 2.54, "stretching_constant_eV_per_Å2": -0.8}], "principal_stiffnesses_against_moving_that_atom_alone_eV_per_Å2": {"Ti": [25.8, 33.4, 33.4], "Zn in the pure crystal": [10.7, 10.7, 10.9]}}, "PBEsol": {"mean_conductivity_at_300_K_without_free_carriers_W_per_m_K": {"pure": 23.3, "1e17 per cm³": 23.3, "1e18 per cm³": 23.3, "1e19 per cm³": 22.9, "1e20 per cm³": 20.4, "1e21 per cm³": 13.5}, "defects_per_cm3_that_lower_it_by": {"a tenth": 7.5e+19, "half": "over 1e21"}, "with_1e20_defects_per_cm3": {"fall_at_300_K_percent": 12, "added_thermal_resistivity_at_300_K_m_K_per_kW": 6.0, "conductivity_at_300_K_with_part_of_the_scattering_W_per_m_K": {"the change of mass alone": 23.0, "the change of the bonds alone": 20.6}, "other_conductivities_W_per_m_K": {"across c, at 300 K": {"pure": 26.2, "with_defects": 22.7}, "along c, at 300 K": {"pure": 17.5, "with_defects": 15.8}, "at 200 K": {"pure": 41.0, "with_defects": 33.5}, "at 400 K": {"pure": 16.3, "with_defects": 14.8}, "at 600 K": {"pure": 10.2, "with_defects": 9.57}, "with boundaries that limit free paths to 20 nm, at 300 K": {"pure": 5.48, "with_defects": 4.84}, "with boundaries that limit free paths to 100 nm, at 300 K": {"pure": 9.81, "with_defects": 8.29}, "with boundaries that limit free paths to 1000 nm, at 300 K": {"pure": 16.0, "with_defects": 13.5}}, "below_which_half_of_the_heat_is_carried_by_relaxation_times_at_300_K": {"frequency_THz": {"pure": 1.6}, "free_path_nm": {"pure": 190}}, "mean_scattering_rates_of_phonons_at_300_K_per_ns": {"0.5 THz": {"by_the_defects": 0.013, "by_their_mass_alone": 0.00042, "by_their_bonds_alone": 0.013, "in_the_pure_crystal": 1.9}, "1 THz": {"by_the_defects": 0.31, "by_their_mass_alone": 0.0072, "by_their_bonds_alone": 0.3, "in_the_pure_crystal": 8.4}, "1.5 THz": {"by_the_defects": 2.5, "by_their_mass_alone": 0.042, "by_their_bonds_alone": 2.5, "in_the_pure_crystal": 22}, "2 THz": {"by_the_defects": 19, "by_their_mass_alone": 0.17, "by_their_bonds_alone": 19, "in_the_pure_crystal": 40}, "3 THz": {"by_the_defects": 36, "by_their_mass_alone": 2.3, "by_their_bonds_alone": 34, "in_the_pure_crystal": 120}, "4 THz": {"by_the_defects": 54, "by_their_mass_alone": 7.6, "by_their_bonds_alone": 51, "in_the_pure_crystal": 190}}}, "lowest_resonance": {"frequency_THz": 2.4}, "the_guest's_neighbours": [{"to": "3 O", "distance_Å": 1.86, "stretching_constant_eV_per_Å2": 13.2}, {"to": "1 O", "distance_Å": 1.87, "stretching_constant_eV_per_Å2": 11.2}, {"to": "1 O", "distance_Å": 2.31, "stretching_constant_eV_per_Å2": -0.9}], "Zn's_neighbours_in_the_pure_crystal": [{"to": "1 O", "distance_Å": 1.97, "stretching_constant_eV_per_Å2": 5.4}, {"to": "3 O", "distance_Å": 2.0, "stretching_constant_eV_per_Å2": 4.7}, {"to": "1 O", "distance_Å": 2.52, "stretching_constant_eV_per_Å2": -0.7}], "principal_stiffnesses_against_moving_that_atom_alone_eV_per_Å2": {"Ti": [25.0, 30.1, 30.2], "Zn in the pure crystal": [10.0, 10.0, 10.5]}}}, "agreement": "At 300 K, 1e20 of these defects per cm³ lower the mean conductivity by 13% in r²SCAN, 14% in HSE06 and 12% in PBEsol. So the methods agree closely on the added resistivity, whose largest value is 1.10 times the smallest. Beside that of the Zn that it replaces, the guest's mean stiffness is 183% higher in r²SCAN, 186% higher in HSE06 and 180% higher in PBEsol. In every method the change of the bonds alone scatters more than that of mass. The lowest resonance is at 2.5 THz in r²SCAN, 2.5 THz in HSE06 and 2.4 THz in PBEsol.", "structure": {"host": {"cell_in_Å": {"r²SCAN": {"a": 3.317, "c": 25.809}, "HSE06": {"a": 3.313, "c": 25.837}, "PBEsol": {"a": 3.317, "c": 25.791}}, "sites_in_r²SCAN": [["Zn", "3a", 0.0, 0.0, -0.0004], ["In", "3a", 0.0, 0.0, 0.2153], ["Ga", "3a", 0.0, 0.0, 0.4313], ["O", "3a", 0.0, 0.0, 0.0973], ["O", "3a", 0.0, 0.0, 0.3548], ["O", "3a", 0.0, 0.0, 0.507], ["O", "3a", 0.0, 0.0, 0.9232]], "starting_structure": "a calculated one from the Materials Project"}, "the_guest's_place_in_r²SCAN_as_fractions_of_the_cell": [0.0, 0.0, 0.001], "nearby_atoms_in_r²SCAN_in_Å_from_the_guest_with_x_along_a_and_y_in_the_plane_of_a_and_b": [["Ti", 0.0, 0.0, 0.0], ["O", 0.0, 0.0, -1.86], ["O", -1.57, -0.91, 0.42], ["O", 0.0, 1.81, 0.42], ["O", 1.57, -0.91, 0.42], ["O", 0.0, 0.0, 2.33], ["Ga", -1.66, -0.96, 2.59], ["Ga", 0.0, 1.92, 2.59], ["Ga", 1.66, -0.96, 2.59], ["Zn", 1.67, -2.93, -0.06], ["Zn", 1.71, 2.92, -0.06], ["Zn", -1.71, 2.92, -0.06], ["Zn", 3.38, 0.02, -0.06], ["Zn", -3.38, 0.02, -0.06], ["Zn", -1.67, -2.93, -0.06]]}, "notes": {"on all the methods": ["These values are for this defect alone, spread at random, with no clusters or precipitates. The higher concentrations may be far more than the crystal can dissolve.", "A charged defect comes with free carriers or with other defects that balance its charge, and their own scattering is left out, as is any heat that carriers conduct. For a shallow dopant, the free carriers can scatter more than the dopant does.", "The charge's pull on the ions is included only within the supercell. In 16 tests in r²SCAN, carrying it on to 11 Å by Coulomb's law typically raised the added resistivity by about 10% (from −4 to +21%), so it's probably a little low here, unless other charges screen that pull. The rates at the lowest frequencies typically rose by half, and at most nearly threefold, while some others fell. In 56 more tests it moved the lowest resonance by over 10% in about a tenth, and at most by a factor of two.", "In r²SCAN the defect has less symmetry in the small supercell than in the large one. So where HSE06 and PBEsol split neighbours or stiffnesses that are alike in r²SCAN, that's probably their small supercell's doing.", "Spin–orbit coupling is left out.", "In r²SCAN, the added resistivity at 1e20 per cm³ changes by 0.2% without the finest mesh of wavevectors, by relaxation times, and by 5% if the second neighbours' own force constants come from the strain alone.", "The real material's atoms are disordered, which scatters phonons strongly. This ordered model conducts much better, so a defect lowers its conductivity by a larger share.", "The pure crystal's own force constants and scattering rates were calculated once beforehand, in 1,491 core-hours, which the runs below leave out.", "VASP prints its BRMIX warning once in a charged cell's first, rough run, since that starts from neutral atoms' density. That one is harmless."]}, "run_times": ["r²SCAN relaxation in VASP (63 atoms): 731 s on 16 vCPUs (AMD EPYC).", "r²SCAN force constants in VASP, 2 runs (63 atoms): 2,529 to 3,266 s each on 16 vCPUs (AMD EPYC, Intel Xeon).", "the change in the force constants, and the supercell's stability, 4 runs: 1 to 2 s each on 4 vCPUs (AMD EPYC, Intel Xeon).", "r²SCAN relaxation in VASP, 2 runs (175 atoms): 594 to 2,919 s each on 32 vCPUs (AMD EPYC).", "r²SCAN force constants in VASP, 4 runs (175 atoms): 1,835 to 3,090 s each on 32 vCPUs (AMD EPYC, Intel Xeon).", "the T-matrix, and the Boltzmann equation in phono3py, 3 runs: 194 to 207 s each on 16 vCPUs (AMD EPYC, Intel Xeon).", "the scattering's phase shifts, for any resonances, 3 runs: 76 to 102 s each on 16 vCPUs (Intel Xeon).", "HSE06 relaxation in VASP (63 atoms): 985 s on 16 vCPUs (AMD EPYC).", "HSE06 force constants in VASP, 5 runs (63 atoms): 1,751 to 2,502 s each on 16 vCPUs (AMD EPYC, Intel Xeon).", "PBEsol relaxation in VASP (63 atoms): 239 s on 16 vCPUs (AMD EPYC).", "PBEsol force constants in VASP (63 atoms): 1,374 s on 16 vCPUs (AMD EPYC)."]}